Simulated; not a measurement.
{"material": "HfO2 with Ba on 3.12% of the cation sites and compensating vacancies on 1.56% of the O sites, as a (111) film at -3% biaxial strain", "series": ["Fluorite oxides with 1 Ba on cation sites and 1 anion vacancy, in a cell of 32 formula units, as a (111) film at -3% strain: the host changes", "HfO2 with 1 X on cation sites and 1 anion vacancy, in a cell of 32 formula units, as a (111) film at -3% strain: the element X changes", "HfO2 with 1 Ba on cation sites and 1 anion vacancy, in a cell of 32 formula units, as a (111) film: the strain changes"], "method": "Plane-wave PAW DFT in our DFT code, with static nuclei, in a neutral periodic cell of 32 formula units, Hf31BaO63. Structures were searched with the learned potential PET-MAD, which also proposed the steps, and relaxed on r²SCAN+rVV10's forces at the k-point (¼, ¼, ¼). Values in r²SCAN, PBEsol and LDA are each relaxed again in that functional, on its own lattice, and HSE06's are single points on the r²SCAN+rVV10 structures. Energies, gaps and charges are taken on four k-points that include Γ, after a search for lower electronic states, which also tries spin in the main method, and in the others if the gap is narrow. A gap is between the last filled and the first empty level there, a defect's included. The smooth cutoff is centred at 570 eV, or 510 eV in HSE06. The film is a bulk cell with no surfaces, whose plane is held at this strain from the same composition's stress-free polar phase (positive is tensile). It can stretch and shear out of that plane. The polar phase's long axis is a, its polar and spacer layers alternate along b, and its polar axis is c. Space groups are those of the pure oxides. The starting state was tested for a plateau by relaxing its atoms further, towards 0.001 eV/Å, and then its cell if they moved, and any fall of over 0.5 meV per formula unit was kept. The reversed states and any minimum on a route weren't tested so. The cations are in one fixed quasi-random arrangement. Coordinations are Hoppe's effective ones, with their weighted bond lengths. The dopants' and vacancies' sites aren't searched again in the reversed state, so it can differ in energy. Uniform reversal is a climbing elastic band on which the rows of anions along c are held in step, as is the ions' net shift along a and b. The atoms are otherwise free. A barrier is its top over the starting state. That top wasn't tested for a second unstable direction, so a lower way may lie beside it. The polarisation is half the charge that a reversal moves along c, by Berry phases. Those phases, and the images' and the reversed state's energies, are at (¼, ¼, ¼). The steepest slope is the field along c at which the band's own path would run downhill throughout. Nothing is relaxed in a field, so it only estimates the intrinsic coercive field. Real films switch by nuclei and moving walls, at lower fields. The free path holds no atoms, and its barrier depends on the cell's size. It was searched with PET-MAD, on which its way between the saddles rests. The other methods have only the saddle that is highest in the main one.", "known_errors": ["The checks against measurements give mean differences, for r²SCAN+rVV10 unless another method is named. Our marks were set beforehand. A value's is in brackets, and changes between compositions or stresses have to be within 50% of their size, with 80% going the right way.", "The polarisation by the tetragonal route, against spontaneous ones inferred from Y-doped HfO2 films: 12% off on 3 values (mark 20%). This met our marks.", "That polarisation, against √3 times the remanent one of (111) HfO2 films with Ce, Y or Zr: 2.1 times as large on 5 values (mark 20%); the changes are 46% off; 2 of 2 go the right way. This missed our marks. A remanent value counts only the part of a film that is polar and switches.", "The steepest slope of a uniform reversal's energy against its polarisation, on the route where it's least, against the coercive fields along c of (111) HfO2 films with Ce, Y or Zr: 7.7 times as large on 5 values (mark 50%). This missed our marks. Films switch by nuclei and moving walls.", "Barriers have no measured values. Other dopants weren't checked, nor the effects of vacancies or strain.", "VASP's r²SCAN+rVV10 differs by 4% on 22 barriers (of 74 meV per formula unit on average).", "In undoped crystals, on 24 barriers (of 106 meV per formula unit on average), the differences from the RPA are 5% for r²SCAN+rVV10, 7% for r²SCAN, 5% for PBEsol, 9% for LDA and 12% for HSE06.", "The free path is searched twice, the second time harder, and the lower sound one is kept. ", "Our DFT code warns that the Berry phases' mesh is coarse, but 2×2×4 k-points changed 15 polarisations by 0.3% at most.", "Another quasi-random arrangement of the dopants changed 48 uniform barriers by 11% on average, and 37 meV per formula unit at most."], "doubts": ["Some of these results are doubtful; see the notes after them."], "starting_state": {"r²SCAN+rVV10": {"a_b_c_A": [5.184, 4.965, 5.014], "angles_deg": [87.8, 87.9, 87.9], "volume_per_cation_site_A3": 32.2, "by_element": {"Ba": {"coordination": 6.8, "bond_A": 2.562, "bader_charge_e": 1.51}, "Hf": {"coordination": 6.6, "bond_A": 2.107, "bader_charge_e": 2.71}, "O": {"coordination": 3.3, "bond_A": 2.107, "bader_charge_e": -1.36}}, "mean_anion_shifts_from_fluorite_A": {"tetragonal_along_a": 0.348, "polar_along_c": 0.313, "antipolar_along_c": 0.312}, "mean_stress_in_the_plane_GPa": -13.6}, "gap_eV": {"r²SCAN+rVV10": 4.4, "HSE06": 5.49}}, "uniform_reversal": {"by the tetragonal structure": {"motion": "The threefold oxygens go back through their fluorite sites, and the same layers end polar.", "barrier_meV_per_formula_unit": {"r²SCAN+rVV10": 93.5, "HSE06": 76.8}, "polarisation_uC_per_cm2": {"r²SCAN+rVV10": 56.2, "PBEsol": 55.8, "LDA": 58.8}, "steepest_slope_as_a_field_there_and_back_MV_per_cm": {"r²SCAN+rVV10": [26.7, 16.0], "PBEsol": [27.0, 16.5], "LDA": [22.3, 13.9]}, "reversed_state's_energy_meV_per_formula_unit": {"r²SCAN+rVV10": 84.6, "PBEsol": 73.7, "LDA": 78.6}, "r²SCAN+rVV10": {"tetragonal_minimum": "none, so the band may pass by other structures", "polarisation_normal_to_the_film_uC_per_cm2": 33.9, "anions'_mean_travel_against_the_cations_A": 0.591, "effective_charge_of_an_anion_over_that_travel_e": -1.94, "images": {"charge_switched_uC_per_cm2": [0.0, 7.6, 15.8, 24.7, 34.2, 43.9, 51.2, 55.7, 58.7, 60.9, 66.6, 76.9, 87.6, 96.7, 105.4, 112.4], "energy_meV_per_formula_unit": [0.0, 8.6, 26.3, 36.6, 34.9, 27.7, 16.5, 1.3, 0.9, 16.3, 39.2, 66.6, 88.0, 93.6, 84.6], "largest_force_left_eV_per_A": 0.06}}, "top": {"r²SCAN+rVV10": {"a_b_c_A": [5.195, 5.002, 5.053], "angles_deg": [87.0, 87.4, 87.4], "volume_per_cation_site_A3": 32.72, "by_element": {"Ba": {"coordination": 6.2, "bond_A": 2.446, "bader_charge_e": 1.51}, "Hf": {"coordination": 6.4, "bond_A": 2.101, "bader_charge_e": 2.72}, "O": {"coordination": 3.3, "bond_A": 2.104, "bader_charge_e": -1.36}}, "mean_anion_shifts_from_fluorite_A": {"tetragonal_along_a": 0.315, "polar_along_c": -0.189, "antipolar_along_c": -0.176}, "mean_stress_in_the_plane_GPa": -13.7}, "gap_eV": {"r²SCAN+rVV10": 3.67, "HSE06": 4.74}}}, "with the layers changing roles": {"motion": "The spacer layers turn polar as the polar ones turn into spacers. Halfway is the Pbcn structure, or the tetragonal one where the antipolar shift vanishes.", "no_band_to_a_reversed_state": "In r²SCAN+rVV10 the reversed state relaxed to a structure nearer to the tetragonal phase. It ended 0.39 Å rms from the pure tetragonal phase, with 2 atoms over 0.7 Å from its sites, and 30% of the way to the monoclinic phase."}, "across the cation planes": {"motion": "The threefold oxygens go on through a plane of cations, by the Pbcm structure. That moves charge the opposite way to the other two routes.", "barrier_meV_per_formula_unit": {"r²SCAN+rVV10": 123.6, "r²SCAN": 136.0, "PBEsol": 124.4, "LDA": 120.6, "HSE06": 143.1}, "polarisation_uC_per_cm2": {"r²SCAN+rVV10": 61.5, "r²SCAN": 63.4, "PBEsol": 62.0, "LDA": 61.2}, "steepest_slope_as_a_field_there_and_back_MV_per_cm": {"r²SCAN+rVV10": [17.2, 20.2], "r²SCAN": [17.6, 20.6], "PBEsol": [17.4, 20.9], "LDA": [17.9, 21.7]}, "reversed_state's_energy_meV_per_formula_unit": {"r²SCAN+rVV10": -9.6, "r²SCAN": -8.8, "PBEsol": -8.6, "LDA": -9.6}, "r²SCAN+rVV10": {"polarisation_normal_to_the_film_uC_per_cm2": 37.0, "anions'_mean_travel_against_the_cations_A": 0.612, "effective_charge_of_an_anion_over_that_travel_e": -2.05, "images": {"charge_switched_uC_per_cm2": [0.0, 7.7, 18.5, 32.1, 49.2, 68.3, 82.9, 95.4, 106.7, 115.9, 122.9], "energy_meV_per_formula_unit": [0.0, 8.3, 37.8, 82.9, 116.6, 123.8, 111.0, 73.1, 27.5, -1.8, -9.6], "largest_force_left_eV_per_A": 0.07}}, "top": {"r²SCAN+rVV10": {"a_b_c_A": [5.177, 4.938, 4.996], "angles_deg": [88.3, 88.2, 88.3], "volume_per_cation_site_A3": 31.89, "by_element": {"Ba": {"coordination": 7.2, "bond_A": 2.596, "bader_charge_e": 1.51}, "Hf": {"coordination": 6.3, "bond_A": 2.102, "bader_charge_e": 2.71}, "O": {"coordination": 3.1, "bond_A": 2.097, "bader_charge_e": -1.35}}, "mean_anion_shifts_from_fluorite_A": {"tetragonal_along_a": 0.374, "polar_along_c": 0.646, "antipolar_along_c": 0.644}, "mean_stress_in_the_plane_GPa": -9.9}, "gap_eV": {"r²SCAN+rVV10": 4.18, "HSE06": 5.24}}}}, "easiest_uniform_route": {"r²SCAN+rVV10": "by the tetragonal structure", "LDA": "by the tetragonal structure", "HSE06": "by the tetragonal structure"}, "lowest_free_path_found": {"search": "PET-MAD relaxed 8 paths, towards 2 reversed states. The one that was kept, by its r²SCAN+rVV10 top, began as the route across the cation planes, taken by single rows of oxygen. It has 6 high summits in PET-MAD, of which r²SCAN+rVV10 refined 1.", "barrier_meV_per_formula_unit": {"r²SCAN+rVV10": 21.6, "r²SCAN": 22.4, "PBEsol": 21.2, "LDA": 22.2, "HSE06": 22.5}, "PET-MAD": {"deepest_well_on_the_way_under_both_polar_states_meV_per_formula_unit": 19}, "r²SCAN+rVV10": {"barrier_eV_per_cell": 0.69, "barrier_over_the_lowest_uniform_one": 0.23, "rows_of_oxygen_at_the_top": {"under a fifth of the way": 7, "on their way": 1, "over four fifths of the way": 0}}, "top": {"r²SCAN+rVV10": {"a_b_c_A": [5.176, 4.973, 5.031], "angles_deg": [87.5, 87.9, 87.9], "volume_per_cation_site_A3": 32.3, "by_element": {"Ba": {"coordination": 6.9, "bond_A": 2.566, "bader_charge_e": 1.51}, "Hf": {"coordination": 6.5, "bond_A": 2.105, "bader_charge_e": 2.71}, "O": {"coordination": 3.3, "bond_A": 2.104, "bader_charge_e": -1.36}}, "mean_anion_shifts_from_fluorite_A": {"tetragonal_along_a": 0.348, "polar_along_c": 0.365, "antipolar_along_c": 0.369}, "mean_stress_in_the_plane_GPa": -12.1}, "gap_eV": {"r²SCAN+rVV10": 4.4, "HSE06": 5.49}}}, "changes": {"from": "HfO2 with Ba on 3.12% of the cation sites and compensating vacancies on 1.56% of the O sites, as a (111) film at 0% biaxial strain", "the barrier to uniform reversal by the tetragonal structure, in meV per formula unit": {"r²SCAN+rVV10": 15.0, "HSE06": 7.8, "methods_agree_on_the_sign": "yes among these, but there is no value in r²SCAN"}, "the barrier to uniform reversal across the cation planes, in meV per formula unit": {"r²SCAN+rVV10": -34.7, "r²SCAN": -33.6, "PBEsol": -33.5, "LDA": -34.4, "HSE06": -39.9, "methods_agree_on_the_sign": "yes"}, "the barrier on the lowest free path found, in meV per formula unit": {"r²SCAN+rVV10": -30.1, "r²SCAN": -28.1, "PBEsol": -25.9, "LDA": -28.4, "HSE06": -25.6, "methods_agree_on_the_sign": "yes"}, "the polarisation that reverses by the tetragonal structure, in μC/cm²": {"r²SCAN+rVV10": 7.2, "PBEsol": 6.4, "LDA": 7.2, "methods_agree_on_the_sign": "yes among these, but there is no value in r²SCAN"}, "the polarisation that reverses across the cation planes, in μC/cm²": {"r²SCAN+rVV10": -3.3, "r²SCAN": -2.9, "PBEsol": -2.9, "LDA": -3.3, "methods_agree_on_the_sign": "yes"}}, "r²SCAN+rVV10_structure_at_the_top_by_the_tetragonal_structure": {"cell_A": [[10.383, 0.262, 0.264], [0.192, 9.999, 0.264], [0.192, 0.262, 10.101]], "fractional_positions": {"Ba": "0.9832 0.9867 0.0089", "Hf": "0.9906 0.0109 0.5332; 0.0087 0.2344 0.2798; 0.0187 0.2544 0.7844; 0.9903 0.5137 0.0352; 0.9831 0.5014 0.5260; 0.0097 0.7384 0.2903; 0.0304 0.7278 0.7705; 0.2609 0.0084 0.2821; 0.2715 0.0189 0.7902; 0.2376 0.2498 0.0356; 0.2432 0.2518 0.5327; 0.2616 0.5065 0.2874; 0.2758 0.5148 0.7918; 0.2384 0.7453 0.0395; 0.2493 0.7591 0.5305; 0.4893 0.0120 0.0321; 0.4839 0.0075 0.5308; 0.5092 0.2378 0.2830; 0.5140 0.2538 0.7823; 0.4883 0.5138 0.0361; 0.4833 0.5057 0.5294; 0.5110 0.7401 0.2884; 0.5174 0.7465 0.7797; 0.7618 0.0100 0.2871; 0.7576 0.0336 0.7755; 0.7357 0.2505 0.0366; 0.7477 0.2610 0.5279; 0.7619 0.5081 0.2845; 0.7711 0.5194 0.7910; 0.7337 0.7451 0.0414; 0.7493 0.7596 0.5350", "O": "0.1396 0.1162 0.1616; 0.1136 0.1092 0.4067; 0.1449 0.1107 0.6534; 0.1331 0.1330 0.8981; 0.0672 0.3470 0.1167; 0.1651 0.3495 0.3669; 0.0818 0.3541 0.6178; 0.1776 0.3644 0.8713; 0.1339 0.5944 0.1581; 0.1129 0.6087 0.4113; 0.1532 0.6146 0.6588; 0.1264 0.6154 0.9117; 0.0916 0.8321 0.1394; 0.1682 0.8512 0.3703; 0.0820 0.8512 0.6168; 0.1629 0.8583 0.8651; 0.3875 0.1435 0.1568; 0.3585 0.1354 0.4036; 0.3949 0.1459 0.6545; 0.3698 0.1519 0.9055; 0.3233 0.4078 0.1157; 0.4160 0.3918 0.3778; 0.3269 0.4024 0.6258; 0.4341 0.4134 0.8703; 0.3830 0.6452 0.1610; 0.3591 0.6352 0.4067; 0.4022 0.6455 0.6556; 0.3702 0.6515 0.9062; 0.3201 0.9121 0.1076; 0.4119 0.8904 0.3824; 0.3287 0.9033 0.6270; 0.4364 0.9115 0.8638; 0.6310 0.1028 0.1550; 0.6110 0.1080 0.4067; 0.6417 0.1239 0.6513; 0.6141 0.1236 0.9065; 0.5709 0.3481 0.1195; 0.6683 0.3458 0.3610; 0.5829 0.3589 0.6178; 0.6748 0.3639 0.8686; 0.6296 0.6040 0.1604; 0.6123 0.6045 0.4076; 0.6527 0.6246 0.6592; 0.6204 0.6235 0.9106; 0.5632 0.8425 0.1170; 0.6618 0.8492 0.3726; 0.5883 0.8648 0.6260; 0.7005 0.8702 0.8790; 0.8699 0.1554 0.1661; 0.8610 0.1326 0.4113; 0.8986 0.1473 0.6535; 0.8550 0.1646 0.8878; 0.8168 0.4164 0.1041; 0.9115 0.3888 0.3779; 0.8246 0.4065 0.6251; 0.9369 0.4237 0.8612; 0.8868 0.6389 0.1631; 0.8555 0.6332 0.4090; 0.9019 0.6417 0.6526; 0.8768 0.6684 0.9064; 0.8063 0.8874 0.1364; 0.9139 0.8923 0.3795; 0.8348 0.9052 0.6320"}}, "notes_on_the_results": {"doubts": ["In r²SCAN, the reversed state of the route by the tetragonal structure relaxed to a structure nearer to the tetragonal phase. It ended 0.40 Å rms from the pure tetragonal phase, with 4 atoms over 0.7 Å from its sites, and 26% of the way to the monoclinic phase."]}, "run_times": ["tighter r²SCAN+rVV10 relaxations of the phases in our DFT code, 5 runs (95 atoms): 55 to 126 s each on 8 vCPUs (AMD EPYC, Intel Xeon).", "one route's r²SCAN+rVV10 relaxations and elastic bands in our DFT code, with starts and steps from PET-MAD, 3 runs (95 atoms): 783 to 2,207 s each on 8 vCPUs (Intel Xeon).", "a search for paths with PET-MAD, and its r²SCAN+rVV10 saddles in our DFT code, 2 runs (95 atoms): 1,018 to 1,230 s each on 16 vCPUs (Intel Xeon).", "r²SCAN+rVV10 single points in our DFT code, with a search for lower electronic states and Bader charges (95 atoms): 2,831 s on 8 vCPUs (Intel Xeon).", "the phases, bands and saddle relaxed again in r²SCAN, in our DFT code, with steps from PET-MAD (95 atoms): 1,350 s on 8 vCPUs (AMD EPYC).", "tighter r²SCAN relaxations of the phases in our DFT code (95 atoms): 755 s on 8 vCPUs (Intel Xeon).", "r²SCAN single points in our DFT code, with a search for lower electronic states (95 atoms): 880 s on 8 vCPUs (Intel Xeon).", "the phases, bands and saddle relaxed again in PBEsol, in our DFT code, with steps from PET-MAD (95 atoms): 1,668 s on 8 vCPUs (Intel Xeon).", "tighter PBEsol relaxations of the phases in our DFT code (95 atoms): 184 s on 8 vCPUs (Intel Xeon).", "PBEsol single points in our DFT code, with a search for lower electronic states (95 atoms): 173 s on 8 vCPUs (Intel Xeon).", "the phases, bands and saddle relaxed again in LDA, in our DFT code, with steps from PET-MAD (95 atoms): 1,152 s on 8 vCPUs (Intel Xeon).", "tighter LDA relaxations of the phases in our DFT code (95 atoms): 422 s on 8 vCPUs (Intel Xeon).", "LDA single points in our DFT code, with a search for lower electronic states (95 atoms): 167 s on 8 vCPUs (Intel Xeon).", "HSE06 single points in our DFT code, with a search for lower electronic states (95 atoms): 2,195 s on 16 vCPUs (Intel Xeon).", "r²SCAN+rVV10 single points in our DFT code, with a search for lower electronic states and Berry phases (95 atoms): 3,092 s on 8 vCPUs (Intel Xeon).", "r²SCAN single points in our DFT code, with a search for lower electronic states and Berry phases (95 atoms): 807 s on 8 vCPUs (Intel Xeon).", "PBEsol single points in our DFT code, with a search for lower electronic states and Berry phases (95 atoms): 654 s on 8 vCPUs (Intel Xeon).", "LDA single points in our DFT code, with a search for lower electronic states and Berry phases (95 atoms): 442 s on 8 vCPUs (AMD EPYC).", "HSE06 single points in our DFT code, with a search for lower electronic states (95 atoms): 14 s on one H100."]}